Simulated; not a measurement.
{"formula": "Fe3Rh2Ir3", "space_group": "Pmmm", "property": "Bader charges", "method": {"name": "r²SCAN, with Bader's analysis of the density", "program": "our DFT code", "known_error": "In our tests on over 100 crystals, our DFT code's and VASP's mean charges of an element differed by 0.01 e in the median, and by about 0.3 e at most, in perchlorates, where our DFT code's match a calculation with all the electrons."}, "notes": ["Sites are numbered by element in the order of the structure's list, and are given only where an element's atoms differ by 0.05 e or more.", "A Bader charge is not an oxidation state: in a salt it's usually smaller, and in an alloy it also counts how the atoms share the space.", "Our own script averages the atoms' charges, and gives any maximum of the density on a bond between two like atoms of a non-metal or metalloid to those atoms.", "Electrons between the atoms, as in an electride, count as an atom's unless the density has a maximum there.", "The values leave out spin–orbit coupling.", "The remaining notes are on the crystal's structure and ground state.", "r²SCAN puts the magnetic metals Cr, Fe and Co too low in energy beside many of their compounds, so one that has been made can seem unstable, most of all where that element is among its competing phases.", "r²SCAN can give a metal moments that are too large, or that the real one lacks, and can choose the wrong order."], "structure": {"cell": {"a": 3.847, "b": 3.849, "c": 7.244}, "sites": [["Fe", "1a", 0, 0, 0], ["Fe", "1c", 0, 0, 0.5], ["Fe", "1f", 0.5, 0.5, 0], ["Rh", "2r", 0, 0.5, 0.2425], ["Ir", "1h", 0.5, 0.5, 0.5], ["Ir", "2s", 0.5, 0, 0.2418]], "relaxed_in": "r²SCAN", "starting_structure": "a calculated one from the Alexandria database"}, "values": {"mean_charges_e": {"Fe": 0.73, "Rh": -0.3, "Ir": -0.53}, "charges_of_unlike_sites_e": {"Fe1": 0.72, "Fe2": 0.85, "Fe3": 0.63, "Ir1": -0.33, "Ir2": -0.63}, "mean_basin_volumes_Å3": {"Fe": 9.6, "Rh": 14.5, "Ir": 16.5}}, "ground_state": {"method": "r²SCAN", "program": "our DFT code", "energy_above_hull_meV_per_atom": 64, "magnetic_order": "ferrimagnetic"}, "run_times": {"this_property": ["Our DFT code, r²SCAN single point with Bader charges (8 atoms, 800 k-points, spin-polarised): 33 s on 16 vCPUs (AMD EPYC)."]}}